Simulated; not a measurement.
{"formula": "Ba2RhZn", "space_group": "P2_1/m", "property": "plasma frequency and Fermi velocity", "method": {"name": "r²SCAN", "program": "The DFT code and BoltzTraP2 26.3.1", "known_error": "In our tests on 28 metals, its plasma frequencies missed the measured ones by 13% in the median and were mostly too high, most of all in the magnets Fe and FeSn, at 1.7 and 2.6 times the measured."}, "notes": ["BoltzTraP2 interpolated the bands from 4278 irreducible k-points. The sums over the Fermi surface are at 300 K, without spin–orbit coupling. The plasma frequency is Drude's, unscreened. All electrons are taken to have one mean free path λ, which isn't calculated. Correlations that make electrons heavier are left out."], "caution": "The crystal's structure or ground state is in some doubt; see the notes after the results.", "structure": {"cell": {"a": 6.889, "b": 4.437, "c": 9.143, "beta": 108.7}, "sites": [["Ba", "2e", 0.2412, 0.25, 0.4565], ["Ba", "2e", 0.2338, 0.25, 0.9134], ["Rh", "2e", 0.5439, 0.25, 0.2627], ["Zn", "2e", 0.6389, 0.25, 0.7849]], "relaxed_in": "r²SCAN", "starting_structure": "a guess, made by putting other elements into a known structure and scaling its cell"}, "values": {"plasma_frequency_eV": 2.62, "rms_fermi_velocity_1e5_m_per_s": 4.22, "resistivity_times_mean_free_path_1e-16_ohm_m2": 32.3, "lowest_plasma_frequency_eV": 2.19, "highest_plasma_frequency_eV": 2.85, "resistivity_times_mean_free_path_along_best_axis_1e-16_ohm_m2": 27.7, "resistivity_times_mean_free_path_along_worst_axis_1e-16_ohm_m2": 42.4}, "ground_state": {"method": "r²SCAN", "program": "dft", "energy_above_hull_meV_per_atom": 55, "magnetic_order": "none"}, "notes_on_the_results": {"notes": ["The plasma frequency is 2.85 eV along b, 2.76 at 5° from c and 2.19 at 5° from the normal to the bc plane, with a root mean square of 2.62. On their own k-mesh, these sums have 0.49 states per eV and atom at the Fermi level.", "The resistivity times λ is 27.7 × 10⁻¹⁶ Ω m² along b, 30.1 at 5° from c and 42.4 at 5° from the normal to the bc plane, with a harmonic mean of 32.3.", "The remaining notes are on the crystal's structure and ground state.", "The crystal's relaxation moved far from the starting structure.", "The crystal lies 55 meV per atom above another structure of this formula, one from OQMD in space group P6_3/mmc."]}, "run_times": {"this_property": ["r²SCAN single point with band energies, 11 runs (8 atoms, 180 k-points): from 9 s (bands at 216 k-points) to 55 s (bands at 1,426 k-points) on 16 vCPUs (Intel Xeon), summing to 5.2 min.", "BoltzTraP2, band interpolation and Boltzmann transport, 4 runs (8 atoms, 5 bands): from 3 s (80 irreducible k-points) to 12 s (1,552 irreducible k-points) on 4 vCPUs (AMD EPYC), summing to 21 s.", "BoltzTraP2, band interpolation and Boltzmann transport (8 atoms, 5 bands, 4,278 irreducible k-points): 34 s on 32 vCPUs (AMD EPYC).", "Together these used 1.7 vCPU-hours."]}}